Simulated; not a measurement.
{"material": "amorphous SiO₂/largely crystalline HfO₂ with an oxide layer of 75% V and 25% Sr", "family": "dipole layers between amorphous silica and largely crystalline hafnia", "design": {"dopant": "V", "codopant": "Sr", "share": 25}, "added_cations_1e14_per_cm2": {"Sr": 1.81, "V": 5.44}, "method": "Learned potentials made this structure. NEP89 quenched the two films, and PET-MAD relaxed them, and then, with every mass set to 25 u, melted the middle of the stack at 5000 K, held it at 3200 K for 4.5 ps, cooled it to 1400 K in 9 ps and then to 100 K, and relaxed it. r²SCAN at 500 eV (PAW, Γ point, dipole correction) then relaxed it for up to 12 steps, towards 0.12 eV/Å. Atoms tagged 0 stayed where the potentials put them, and those tagged 2 moved as one body. The undoped stacks' and crystalline oxides' values were calculated beforehand in the DFT code, with the same PAW files. A threshold shift is the vacuum step of a blank, which is the same stack with a layer of HfO₂, less this stack's.", "check_against_measurements": "This method missed its check: for six elements, differences between mean shifts were 0.32 V off, where 0.25 was allowed and predicting no change gives 0.44. That supports a large change's direction, and not its size. The other quantities are unchecked. Measured with Sr alone, in other stacks: the most negative of five caps of unknown dose (Kirsch et al., Applied Physics Letters, 2008), whose shifts were 0.25 to 0.6 V in size (Sivasubramani et al., VLSI Symposium 2007). No measured shift was compared for V.", "limits": "There is no silicon channel, gate metal or fixed charge, and the layer was put at the interface by hand. The potentials have no explicit long-range electrostatics. PET-MAD's energies favour large dipoles more than r²SCAN's do, so it probably exaggerates differences between layers. The slab's free faces can set its gap. The melt's height is fixed by an assumed volume for each oxide, which the added thickness mostly repeats.", "note": "This is one small glass. Its step scatters from glass to glass by 0.6 to 1.2 V, depending on the layer, so only the mean of many is a prediction. A state's shares are as the DFT code divides it among the atoms, and another division would give other shares.", "zero_of_the_shifts": "The blank only adds HfO₂ to HfO₂, which should shift nothing, yet its vacuum step lies 0.26 ± 0.05 V from that of the stack with no layer, for an unknown cause. So the zero of these shifts is unsure by about that much, and those from the blank were mostly more negative than the measured ones.", "threshold_shift_of_all_cells_V": {"mean": -0.378, "standard_error": 0.071, "cells": 126, "mean_from_the_stack_with_no_layer": -0.111}, "r2SCAN": {"vacuum_step_hafnia_less_silica_eV": -1.696, "slab_gap_eV": 1.56, "highest_filled_state_shares": {"Si": 0.06, "O": 0.92, "Hf": 0.0, "V": 0.01, "Sr": 0.01}, "lowest_empty_state_shares": {"Si": 0.0, "O": 0.25, "Hf": 0.01, "V": 0.73, "Sr": 0.0}, "threshold_shift_V": 0.3, "largest_force_left_eV_per_angstrom": 0.077, "dopants": {"Sr": {"effective_coordination_number": 5.33, "oxygen_bond_angstrom": 2.521, "share_of_its_oxygens_on_Si": 0.25, "share_of_its_oxygens_on_Hf": 0.33}, "V": {"effective_coordination_number": 3.82, "oxygen_bond_angstrom": 1.717, "share_of_its_oxygens_on_Si": 0.19, "share_of_its_oxygens_on_Hf": 0.43}}, "Si_O_Si_bridges": 45, "oxygens_on_one_Si": 6, "O_O_bonds": 0}, "structure_from_the_learned_potentials": {"cell_angstrom": [10.5, 10.5, 30.0], "elements": "Si O O Si O O O O O O O O O O Si O O O O Si O Si O Si O O O Si O O Si O Si Si O O O O O Si O O Si Si Si Si Si O O O O O O Si Si O O O Si Si Si Si O O O O O O Si Si O O O O Hf O O Hf Hf O O Hf O O O O O Hf Hf O O Hf Hf O O Hf O O O O O Hf O O O Hf Hf Hf O O Hf O O O Hf O O O O O O O O Hf O Hf Hf Hf Hf O O O O O O O O Hf Hf Hf Hf O O O V O V O O O O O O V O V O O O O O O V O Sr O O Sr V", "tags": "1001111100110100100000001010110110011001000101000001100100111100111110012212212222211111122211212111212122211212122211221122112121112212122211111111111111111111111111111", "positions_angstrom": [[5.877, 5.187, 10.021], [6.033, 1.217, 6.451], [3.886, 8.082, 8.767], [4.054, 5.933, 12.195], [9.291, 4.382, 11.686], [0.486, 6.528, 11.969], [10.024, 0.354, 10.032], [6.822, 3.896, 10.437], [4.447, 2.524, 8.177], [1.002, 2.716, 5.414], [4.41, 0.942, 14.446], [8.466, 1.936, 11.528], [8.086, 0.843, 8.137], [1.475, 7.935, 9.91], [3.244, 1.565, 8.707], [6.092, 9.52, 7.983], [1.51, 4.177, 11.424], [9.304, 9.105, 8.186], [6.905, 5.936, 6.179], [1.547, 9.244, 6.018], [5.449, 5.414, 8.43], [9.769, 4.477, 8.647], [0.288, 3.91, 7.546], [2.596, 6.413, 6.141], [6.947, 8.486, 12.308], [10.462, 9.365, 5.739], [7.732, 9.892, 10.317], [6.982, 0.121, 7.153], [3.053, 7.092, 11.763], [4.489, 5.04, 10.901], [2.14, 1.703, 6.029], [7.831, 6.115, 13.2], [6.85, 6.876, 12.257], [4.805, 9.402, 8.954], [7.857, 9.764, 6.085], [9.056, 3.243, 9.366], [1.358, 8.991, 12.354], [8.753, 5.523, 7.956], [1.642, 5.239, 5.543], [1.948, 2.606, 11.466], [5.622, 3.816, 6.278], [9.032, 7.354, 6.122], [8.516, 5.862, 6.392], [0.487, 9.707, 13.537], [4.952, 2.414, 6.627], [9.778, 0.952, 11.531], [9.152, 8.893, 6.55], [4.192, 6.049, 6.121], [2.104, 0.169, 5.477], [2.278, 7.878, 5.436], [9.487, 4.816, 5.531], [2.779, 2.04, 10.199], [0.612, 1.802, 11.755], [5.515, 5.344, 6.794], [2.284, 7.912, 8.518], [5.21, 9.511, 10.51], [2.138, 6.531, 7.696], [2.01, 1.713, 7.665], [8.794, 10.286, 9.172], [1.57, 7.657, 11.5], [0.173, 5.114, 11.262], [8.322, 3.386, 10.814], [3.814, 0.082, 8.545], [1.738, 9.137, 7.621], [0.086, 5.392, 9.681], [9.703, 10.369, 12.73], [6.675, 6.467, 10.646], [1.246, 0.161, 14.513], [6.546, 9.749, 11.41], [0.465, 4.179, 5.956], [3.65, 2.209, 5.679], [4.745, 0.01, 17.089], [7.324, 10.09, 24.52], [2.076, 3.078, 24.537], [7.664, 8.24, 20.514], [2.076, 10.083, 24.525], [4.519, 6.575, 24.586], [2.344, 8.305, 20.451], [5.948, 3.079, 23.045], [9.763, 3.082, 24.583], [7.323, 3.086, 24.513], [0.703, 10.084, 23.053], [9.765, 6.586, 24.577], [0.13, 6.418, 16.753], [0.966, 3.006, 20.847], [6.233, 10.128, 20.918], [6.286, 4.852, 18.992], [4.944, 3.207, 19.185], [7.668, 4.786, 20.432], [2.076, 6.586, 24.535], [4.519, 3.073, 24.581], [0.705, 3.085, 23.062], [2.422, 4.871, 20.469], [9.157, 1.362, 18.862], [10.088, 4.833, 22.768], [4.877, 10.044, 19.309], [2.112, 8.331, 22.573], [3.764, 8.338, 18.895], [8.82, 4.576, 15.661], [3.459, 10.055, 20.752], [7.36, 8.333, 22.568], [10.261, 6.47, 19.244], [10.087, 8.335, 22.762], [0.948, 10.16, 20.858], [2.115, 4.836, 22.58], [8.618, 8.334, 24.15], [3.368, 1.326, 24.158], [7.708, 1.277, 20.406], [6.228, 6.59, 20.882], [7.362, 4.841, 22.564], [2.398, 1.361, 20.467], [4.519, 10.076, 24.584], [0.992, 6.567, 20.939], [9.765, 10.084, 24.576], [8.615, 1.334, 24.147], [7.359, 1.334, 22.562], [3.051, 3.341, 15.482], [8.824, 6.55, 20.742], [10.087, 1.337, 22.763], [4.832, 1.327, 22.762], [1.192, 1.227, 18.778], [6.24, 2.966, 20.792], [4.837, 4.83, 22.771], [3.368, 8.325, 24.159], [8.768, 3.042, 20.668], [4.995, 6.572, 19.185], [8.615, 4.833, 24.15], [10.36, 10.17, 19.074], [5.949, 10.079, 23.051], [0.834, 8.283, 19.073], [10.268, 9.357, 16.986], [3.528, 6.596, 20.674], [2.112, 1.338, 22.574], [4.836, 8.327, 22.768], [5.384, 2.644, 17.138], [7.325, 6.585, 24.529], [5.946, 6.95, 17.102], [0.706, 6.584, 23.059], [5.954, 6.58, 23.056], [3.371, 4.827, 24.164], [10.259, 3.101, 19.166], [8.794, 9.936, 20.418], [6.498, 1.044, 18.752], [6.27, 8.39, 19.065], [5.869, 1.407, 13.901], [0.813, 4.376, 14.497], [7.24, 8.061, 17.371], [5.355, 6.529, 12.927], [6.306, 0.49, 12.41], [8.645, 7.811, 18.574], [1.05, 4.875, 19.03], [3.808, 4.877, 18.841], [6.882, 1.177, 15.424], [6.044, 1.077, 16.955], [5.883, 3.043, 13.691], [9.981, 7.995, 16.045], [10.443, 8.377, 14.445], [3.506, 3.155, 20.703], [3.392, 5.148, 13.475], [2.741, 2.544, 12.903], [7.105, 9.633, 16.981], [0.199, 3.392, 17.043], [10.378, 4.672, 16.013], [9.059, 4.786, 18.886], [6.528, 5.153, 14.886], [3.904, 1.371, 19.061], [8.335, 7.58, 15.941], [2.573, 0.996, 16.192], [2.452, 3.826, 14.073]]}, "structure_after_r2SCAN": {"cell_angstrom": [10.5, 10.5, 30.0], "elements": "Si O O Si O O O O O O O O O O Si O O O O Si O Si O Si O O O Si O O Si O Si Si O O O O O Si O O Si Si Si Si Si O O O O O O Si Si O O O Si Si Si Si O O O O O O Si Si O O O O Hf O O Hf Hf O O Hf O O O O O Hf Hf O O Hf Hf O O Hf O O O O O Hf O O O Hf Hf Hf O O Hf O O O Hf O O O O O O O O Hf O Hf Hf Hf Hf O O O O O O O O Hf Hf Hf Hf O O O V O V O O O O O O V O V O O O O O O V O Sr O O Sr V", "tags": "1001111100110100100000001010110110011001000101000001100100111100111110012212212222211111122211212111212122211212122211221122112121112212122211111111111111111111111111111", "positions_angstrom": [[5.903, 5.226, 10.007], [6.033, 1.217, 6.451], [3.886, 8.082, 8.767], [4.107, 5.968, 12.186], [9.371, 4.346, 11.706], [0.581, 6.491, 11.974], [10.032, 0.391, 10.029], [6.868, 3.965, 10.478], [4.447, 2.524, 8.177], [1.002, 2.716, 5.414], [4.485, 0.868, 14.414], [8.485, 1.946, 11.542], [8.086, 0.843, 8.137], [1.485, 7.921, 9.91], [3.244, 1.565, 8.707], [6.092, 9.52, 7.983], [1.568, 4.143, 11.403], [9.304, 9.105, 8.186], [6.905, 5.936, 6.179], [1.547, 9.244, 6.018], [5.449, 5.414, 8.43], [9.769, 4.477, 8.647], [0.288, 3.91, 7.546], [2.596, 6.413, 6.141], [6.964, 8.524, 12.314], [10.462, 9.365, 5.739], [7.761, 9.871, 10.294], [6.982, 0.121, 7.153], [3.122, 7.148, 11.776], [4.524, 5.07, 10.896], [2.14, 1.703, 6.029], [7.929, 6.122, 13.031], [6.899, 6.917, 12.182], [4.805, 9.402, 8.954], [7.857, 9.764, 6.085], [9.058, 3.246, 9.374], [1.374, 9.004, 12.31], [8.753, 5.523, 7.956], [1.642, 5.239, 5.543], [1.967, 2.569, 11.456], [5.622, 3.816, 6.278], [9.032, 7.354, 6.122], [8.516, 5.862, 6.392], [0.449, 9.617, 13.504], [4.952, 2.414, 6.627], [9.791, 0.957, 11.541], [9.152, 8.893, 6.55], [4.192, 6.049, 6.121], [2.104, 0.169, 5.477], [2.278, 7.878, 5.436], [9.487, 4.816, 5.531], [2.782, 1.998, 10.196], [0.639, 1.779, 11.816], [5.515, 5.344, 6.794], [2.284, 7.912, 8.518], [5.217, 9.478, 10.504], [2.138, 6.531, 7.696], [2.01, 1.713, 7.665], [8.817, 10.298, 9.161], [1.618, 7.651, 11.492], [0.235, 5.092, 11.258], [8.357, 3.403, 10.834], [3.814, 0.082, 8.545], [1.738, 9.137, 7.621], [0.099, 5.378, 9.685], [9.692, 10.341, 12.713], [6.668, 6.551, 10.573], [1.18, -0.02, 14.579], [6.565, 9.74, 11.36], [0.465, 4.179, 5.956], [3.65, 2.209, 5.679], [4.755, -0.475, 16.808], [7.395, 9.595, 24.204], [2.147, 2.584, 24.221], [7.71, 7.756, 20.203], [2.148, 9.588, 24.209], [4.591, 6.081, 24.27], [2.393, 7.826, 20.13], [6.02, 2.584, 22.73], [9.835, 2.588, 24.267], [7.395, 2.591, 24.198], [0.775, 9.589, 22.738], [9.836, 6.091, 24.261], [0.126, 6.023, 16.496], [1.022, 2.533, 20.534], [6.293, 9.658, 20.6], [6.328, 4.367, 18.683], [4.987, 2.736, 18.908], [7.724, 4.316, 20.114], [2.147, 6.091, 24.22], [4.591, 2.579, 24.265], [0.777, 2.59, 22.746], [2.466, 4.397, 20.152], [9.195, 0.894, 18.564], [10.16, 4.339, 22.452], [4.912, 9.569, 18.992], [2.184, 7.836, 22.258], [3.8, 7.854, 18.586], [8.86, 4.166, 15.377], [3.511, 9.572, 20.441], [7.432, 7.838, 22.253], [10.305, 6.006, 18.929], [10.158, 7.84, 22.446], [1.009, 9.682, 20.549], [2.186, 4.341, 22.265], [8.69, 7.839, 23.835], [3.439, 0.831, 23.843], [7.755, 0.8, 20.093], [6.288, 6.106, 20.559], [7.433, 4.346, 22.249], [2.447, 0.888, 20.169], [4.59, 9.581, 24.268], [1.054, 6.089, 20.618], [9.836, 9.589, 24.261], [8.686, 0.839, 23.832], [7.43, 0.84, 22.246], [3.113, 3.284, 15.415], [8.887, 6.074, 20.442], [10.159, 0.842, 22.448], [4.904, 0.832, 22.446], [1.235, 0.777, 18.479], [6.306, 2.478, 20.491], [4.909, 4.335, 22.455], [3.439, 7.831, 23.843], [8.822, 2.575, 20.354], [5.026, 6.086, 18.871], [8.687, 4.339, 23.835], [10.405, 9.719, 18.783], [6.021, 9.585, 22.735], [0.869, 7.818, 18.758], [10.169, 8.929, 16.76], [3.584, 6.118, 20.368], [2.183, 0.844, 22.258], [4.907, 7.833, 22.452], [5.319, 2.182, 16.88], [7.397, 6.09, 24.214], [5.941, 6.514, 16.81], [0.778, 6.09, 22.743], [6.026, 6.085, 22.74], [3.442, 4.332, 23.848], [10.298, 2.633, 18.856], [8.845, 9.449, 20.102], [6.528, 0.592, 18.439], [6.294, 7.93, 18.77], [5.928, 1.339, 13.814], [0.86, 4.173, 14.285], [7.238, 7.633, 17.089], [5.431, 6.541, 12.893], [6.311, 0.535, 12.281], [8.63, 7.306, 18.273], [1.09, 4.411, 18.711], [3.843, 4.398, 18.535], [6.996, 0.871, 15.226], [6.028, 0.642, 16.668], [5.966, 2.976, 13.662], [9.96, 7.603, 15.78], [10.398, 8.172, 14.238], [3.56, 2.686, 20.415], [3.454, 5.156, 13.454], [2.856, 2.486, 12.84], [7.113, 9.198, 16.682], [0.245, 2.924, 16.736], [10.401, 4.276, 15.793], [9.098, 4.321, 18.56], [6.658, 5.082, 14.707], [3.93, 0.905, 18.772], [8.322, 7.13, 15.662], [2.628, 0.888, 16.127], [2.563, 3.771, 13.991]]}, "run_times": ["melt and quench of 2 cells with the learned potential PET-MAD, 64 runs (169 atoms): 2,301 to 7,429 s each on 4 vCPUs (AMD EPYC, Intel Xeon).", "r²SCAN relaxation, 128 runs (169 atoms): 111 to 795 s each on 16 vCPUs (AMD EPYC, Intel Xeon).", "HSE06 single point, 4 runs (169 atoms): 723 to 1,147 s each on 16 vCPUs (AMD EPYC, Intel Xeon)."]}